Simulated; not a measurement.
{"material": "amorphous Ta₆₀Ba₄₀ oxide", "nominal_atomic_percent": {"Ba": 13.79, "O": 65.52, "Ta": 20.69}, "how_its_cells_were_made": "The learned potential PET-MAD-S 1.6 cooled 6 melts of about 97 atoms (starting temperature 4300 to 4500 K) at 94 to 99 K/ps, with its pressure corrected to DFT's, to 45% of their starting temperature, and then to 300 K in a few ps. VASP, in r²SCAN+rVV10 without spin, then relaxed each glass's atoms and volume at 0 K. Springs kept the hot anions from pairing. So fast a quench leaves more disorder than a real glass has, and the composition may really crystallise or unmix.", "cell": "Number 6 of 6. One cell's values scatter about the glass's.", "atoms_in_the_cell": {"Ba": 13, "O": 63, "Ta": 20}, "structure": {"method": "A learned potential's quench, last relaxed in r²SCAN+rVV10 by our DFT code.", "cubic_cell_side_angstrom": 11.83, "positions_angstrom": {"Ba": [[3.54, 5.48, 3.92], [2.38, 5.74, 11.03], [7.62, 7.32, 1.57], [3.14, 9.57, 1.08], [5.34, 10.98, 8.0], [6.27, 0.11, 0.73], [4.15, 3.16, 7.16], [9.73, 0.66, 9.65], [8.44, 4.09, 3.46], [9.65, 6.43, 10.24], [11.37, 3.45, 7.06], [11.52, 1.23, 1.59], [8.86, 7.6, 5.91]], "O": [[8.1, 0.02, 6.76], [11.78, 6.02, 0.2], [3.87, 2.81, 4.66], [4.84, 2.13, 11.75], [7.11, 8.48, 3.97], [8.8, 4.98, 0.64], [8.71, 5.65, 7.65], [4.91, 2.15, 2.38], [1.74, 1.91, 6.45], [10.87, 3.43, 2.8], [3.91, 9.23, 3.52], [0.59, 0.58, 4.29], [1.16, 4.05, 9.17], [6.04, 11.62, 3.36], [0.39, 8.57, 9.97], [5.58, 1.59, 8.74], [1.5, 9.63, 4.97], [10.23, 6.14, 2.75], [11.13, 11.12, 11.62], [3.7, 8.96, 7.4], [6.9, 2.21, 4.25], [5.94, 9.52, 1.69], [11.29, 0.59, 6.84], [6.37, 7.66, 6.96], [7.28, 1.94, 10.66], [5.68, 1.1, 6.06], [3.63, 3.32, 9.82], [10.04, 8.17, 0.6], [3.7, 4.1, 1.18], [0.78, 8.54, 0.75], [7.32, 2.74, 1.45], [9.25, 1.58, 5.14], [4.32, 7.34, 0.09], [1.73, 2.3, 11.69], [8.77, 4.02, 9.85], [2.0, 2.23, 2.57], [10.01, 10.0, 6.97], [4.35, 5.47, 6.48], [5.24, 9.68, 10.38], [3.37, 0.4, 4.25], [3.63, 7.62, 5.42], [8.78, 2.47, 7.64], [0.35, 1.47, 9.06], [0.66, 10.48, 8.16], [10.88, 7.47, 7.75], [2.76, 0.98, 8.83], [2.78, 11.21, 6.66], [6.13, 4.29, 8.9], [4.44, 6.93, 9.09], [3.5, 0.23, 1.0], [1.2, 3.76, 4.63], [0.96, 10.8, 2.21], [6.97, 3.63, 6.41], [10.24, 10.83, 4.29], [1.04, 6.07, 2.81], [10.52, 5.01, 5.16], [9.88, 9.48, 9.81], [5.16, 10.21, 5.47], [6.27, 4.32, 11.48], [9.82, 2.19, 11.77], [11.42, 8.58, 3.16], [7.14, 7.4, 10.82], [6.06, 5.12, 2.55]], "Ta": [[5.59, 2.81, 10.09], [11.53, 7.06, 1.71], [2.0, 1.77, 4.5], [11.1, 9.15, 8.39], [5.38, 7.85, 10.5], [5.78, 9.71, 3.56], [1.44, 0.28, 7.6], [11.25, 9.31, 11.45], [8.4, 3.35, 11.7], [0.22, 10.22, 3.74], [3.38, 9.54, 5.55], [11.65, 4.77, 3.72], [7.86, 4.14, 8.12], [9.87, 11.69, 5.92], [5.62, 3.81, 1.35], [1.84, 2.46, 9.8], [5.1, 1.34, 4.2], [3.21, 2.02, 1.14], [4.63, 7.19, 7.13], [7.54, 1.82, 6.06]]}}, "density": {"method": "The volume that VASP's r²SCAN+rVV10 gave after the learned potential's quench.", "known_error": "It was 4% from the measured density (root mean square) in 45 oxide glasses and dense films.", "g_per_cm3": 6.43}, "thermal_conductivity": {"method": "Calculated by the harmonic theory of Allen and Feldman, in r²SCAN+rVV10 without spin, by our plane-wave PAW DFT code. That relaxed the cell's atoms again at its volume, to 0.003 eV/Å, and found its force constants by perturbation theory, at 500 eV and Γ. They were interpolated to 4×4×4 wavevectors, with the long-ranged forces of the Born charges. A mode's diffusivity sums its couplings to the others by the heat flux, and we gave that sum's delta function a Gaussian's standard deviation of 0.96 meV, which is four spacings of the lower half of the modes. The modes have Bose–Einstein statistics, and the structure is frozen at every temperature. Anharmonicity, the long free paths of sound waves, any electrons' heat and a film's interfaces are left out.", "known_error": "It usually reads low, and it failed its check on films. For about 55 bulk oxide glasses at room temperature, it gave a median 0.8 of the measured value, and 0.65 to 1.1 for eight in ten. About a quarter of those were measured as diffusivities, which we multiplied by our own heat capacities. For 19 oxide and nitride films the median was 0.8 too, but that range was 0.5 to 1.6, and it predicted the changes between one laboratory's films no better than assuming none. In–Zn and In–Ga–Zn oxides read 0.45 to 0.75, and no oxide of Hf or Zr could be checked. Other temperatures are nearly unchecked, and the cold values can be much lower still, as Si₃N₄'s was at 100 K.", "cautions": ["Some of these results are doubtful; see the notes after them."], "at_300_k_w_per_m_k": 0.458, "along_x_y_and_z_at_300_k_w_per_m_k": [0.402, 0.453, 0.517], "by_temperature_w_per_m_k": {"100 K": 0.276, "150 K": 0.344, "200 K": 0.394, "250 K": 0.43, "300 K": 0.458, "400 K": 0.493, "500 K": 0.513, "600 K": 0.525}, "notes_on_the_results": {"cautions": ["In this cell, some interpolated modes away from Γ are imaginary, and are left out."]}}, "dielectric_response": {"method": "Perturbation theory in r²SCAN+rVV10 by our DFT code, on a shifted 2×2×2 mesh, with the ions' part from the harmonic modes at Γ. One soft mode can dominate that part in a cell.", "known_error": "These weren't themselves checked against measurements. In 356 oxide cells both constants were a median 2% above those of a method in VASP, whose static constant erred by about 25% against measured oxides. That one was 1.6 to 1.8 times too high for five of nine films with much La or Zr, and only 0.4 to 0.6 of the four highest measured constants, those of Nb₂O₅, SrTa₂O₆, LaLuO₃ and a bismuth borate.", "electronic_dielectric_constant": 3.45, "static_dielectric_constant": 15.1, "mean_born_charges_e": {"Ba": 2.79, "O": -2.18, "Ta": 5.06}}, "run_times": ["r²SCAN+rVV10 relaxation, perturbation theory with a field and Allen–Feldman sums in our DFT code (96 atoms): 590 s on 16 vCPUs (AMD EPYC)."]}